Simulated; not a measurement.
{"formula": "RbNa2PSe4", "space_group": "P-42_1c", "property": "Bader charges", "method": {"name": "r²SCAN+rVV10, with Bader's analysis of the density", "program": "our DFT code", "known_error": "In our tests on over 100 crystals, our DFT code's and VASP's mean charges of an element differed by 0.01 e in the median, and by about 0.3 e at most, in perchlorates, where our DFT code's match a calculation with all the electrons."}, "notes": ["A Bader charge is not an oxidation state: in a salt it's usually smaller, and in an alloy it also counts how the atoms share the space.", "Our own script averages the atoms' charges, and gives any maximum of the density on a bond between two like atoms of a non-metal or metalloid to those atoms.", "The remaining notes are on the crystal's structure and ground state.", "The gap in r²SCAN+rVV10 is typically 20 to 30% too narrow, by our tests."], "structure": {"cell": {"a": 7.196, "c": 8.264}, "sites": [["Rb", "2a", 0, 0, 0], ["Na", "4d", 0, 0.5, 0.1121], ["P", "2b", 0, 0, 0.5], ["Se", "8e", 0.1518, 0.208, 0.3527]], "relaxed_in": "r²SCAN+rVV10", "starting_structure": "a calculated one, made by putting other elements into a structure from the Materials Project or the Crystallography Open Database and relaxing it with the learned potential PET-OMat"}, "values": {"mean_charges_e": {"Rb": 0.78, "Na": 0.86, "P": 0.56, "Se": -0.76}, "mean_basin_volumes_Å3": {"Rb": 26.4, "Na": 10.2, "P": 14.9, "Se": 38.1}}, "ground_state": {"method": "r²SCAN+rVV10", "program": "our DFT code", "energy_above_hull_meV_per_atom": 0, "magnetic_order": "none"}, "run_times": {"this_property": ["Our DFT code, r²SCAN+rVV10 single point with Bader charges (16 atoms, 96 k-points): 85 s on 4 vCPUs (Intel Xeon)."]}}